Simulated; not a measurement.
{"formula": "Ta2IrB2", "space_group": "Immm", "property": "Bader charges", "method": {"name": "r²SCAN, with Bader's analysis of the density", "program": "our DFT code", "known_error": "In our tests on over 100 crystals, our DFT code's and VASP's mean charges of an element differed by 0.01 e in the median, and by about 0.3 e at most, in perchlorates, where our DFT code's match a calculation with all the electrons."}, "notes": ["A Bader charge is not an oxidation state: in a salt it's usually smaller, and in an alloy it also counts how the atoms share the space.", "Our own script averages the atoms' charges, and gives any maximum of the density on a bond between two like atoms of a non-metal or metalloid to those atoms.", "Electrons between the atoms, as in an electride, count as an atom's unless the density has a maximum there.", "The values leave out spin–orbit coupling."], "structure": {"cell": {"a": 3.323, "b": 4.784, "c": 7.506}, "sites": [["Ta", "4i", 0, 0, 0.2961], ["Ir", "2b", 0, 0.5, 0.5], ["B", "4g", 0, 0.3101, 0]], "relaxed_in": "r²SCAN", "starting_structure": "a calculated one from the Alexandria database"}, "values": {"mean_charges_e": {"Ta": 1.42, "Ir": -1.29, "B": -0.77}, "mean_basin_volumes_Å3": {"Ta": 12.4, "Ir": 17.4, "B": 8.8}}, "ground_state": {"method": "r²SCAN", "program": "our DFT code", "energy_above_hull_meV_per_atom": 58, "magnetic_order": "none"}, "run_times": {"this_property": ["Our DFT code, r²SCAN single point with Bader charges (5 atoms, 1,536 k-points): 27 s on 4 vCPUs (AMD EPYC)."]}}